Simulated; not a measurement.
{"formula": "K4Pa3TaN8", "space_group": "R-3m", "property": "refractive index and optical absorption", "method": {"name": "r²SCAN by independent particles, moved to HSE06's gap, without excitons, local fields, phonons or spin–orbit coupling", "program": "dft", "known_error": "In our tests on 54 crystals with direct gaps over 1.2 eV, it missed the refractive index measured below the gap by 3% on average, while Abbe numbers were about a quarter too high, and absorption near the edge was often only half the measured."}, "notes": ["If p, d or f levels of Pa form a band edge, spin–orbit coupling mixes them, which can brighten a weak or forbidden transition, though not one that parity forbids, and can shrink the spread between polarisations. r²SCAN misplaces the f levels of Pa, so the transitions from or to them are unreliable.", "The onsets share the error of HSE06's gap. In our three tests on gaps that end in an empty f level, HSE06 without spin–orbit coupling lay 0 to 1.1 eV above the measured optical gap.", "Coordinates of k are in the reciprocal axes of the conventional cell.", "The remaining notes are on the crystal's structure and ground state.", "Few compounds of Pa have been made, so a missing competing phase is likelier than usual.", "The gap in r²SCAN is typically 20 to 30% too narrow, by our tests.", "With spin–orbit coupling a gap in r²SCAN is usually too narrow, so it needn't be nearer the real one than the gap without."], "caution": "Some of these results are doubtful; see the notes after them.", "values": {"refractive_index_at_long_wavelengths": 2.44, "electronic_permittivity": 5.93, "refractive_index_at_589_nm": 2.59, "refractive_index_at_589_nm_by_polarisation": {"across c": 2.76, "along c": 2.21}, "birefringence_at_long_wavelengths": 0.444, "birefringence_at_589_nm": 0.551, "abbe_number": 11, "onset_of_direct_absorption_at_1_per_μm_eV": 3.0, "onset_above_band_gap_eV": 0.28, "onset_of_direct_absorption_at_10_per_μm_eV": 3.26, "direct_absorption_at_589_nm_per_μm": 0, "efficiency_of_an_ideal_solar_cell_0.5_μm_thick_by_direct_absorption_percent": 4.2}, "structure": {"cell": {"a": 6.965, "c": 19.159}, "sites": [["K", "3a", 0, 0, 0], ["K", "9e", 0.5, 0, 0], ["Pa", "9d", 0.5, 0, 0.5], ["Ta", "3b", 0, 0, 0.5], ["N", "6c", 0, 0, 0.2217], ["N", "18h", 0.1579, 0.8421, 0.5547]], "relaxed_in": "r²SCAN", "starting_structure": "a calculated one from the Alexandria database"}, "ground_state": {"method": "r²SCAN", "program": "dft", "energy_above_hull_meV_per_atom": 65, "magnetic_order": "none"}, "notes_on_the_results": {"notes": ["Every transition is moved up by 0.97 eV, which makes the least direct gap 2.93 eV, as in HSE06. The band gap in HSE06 is 2.72 eV, and without phonons nothing is absorbed between the two. The calculated cell is nearly 4 copies of a smaller one, whose bands it folds together, so the least direct gap here may be an indirect gap of that smaller cell.", "The transition across r²SCAN's least direct gap, at the zone-boundary point k = (0, 0, 1.5) in this cell's folded zone, is forbidden or nearly so: its Kane energy 2|p|²/m is under 0.01 eV. The first transition at that point whose mean Kane energy is 1 eV or more lies 1.05 eV higher.", "Some polarisation reaches 1 per μm at 2.99 eV, and at 3.25 eV all of them do, a spread of 0.27 eV. By axis, it is first reached at 2.99 eV across c and 3.25 eV along c.", "Up to 10 eV, the mean ε₂, smoothed by 0.1 eV, has peaks of 2.8 at 3.5 eV, 7.7 at 4.7 eV and 5.8 at 6.5 eV.", "Sunlight (AM1.5G) offers 3.8 mA/cm² above the band gap of 2.72 eV, of which a film 500 nm thick on a mirror, with no reflection at its front, absorbs 1.9 by direct transitions. With only the radiative loss of a perfect absorber with that gap, a film's efficiency would be 4.2%.", "Spin–orbit coupling, which is left out, narrows the band gap by 0.42 eV, and may move the onsets by as much. A solar cell's efficiency could be far from this one."]}, "run_times": {"this_property": ["HSE06 single point with band energies (16 atoms, 50 k-points, bands at 3 k-points): 87 s on 16 vCPUs (Intel Xeon).", "r²SCAN single point with independent-particle optics (16 atoms, 4×4×4 k-mesh, 160 bands, k·p interpolation between the k-points): 54 s on 4 vCPUs (Intel Xeon).", "r²SCAN single point with independent-particle optics (16 atoms, 4×4×4 k-mesh, 1 k-point for the optics, 66 empty bands): 20 s on 4 vCPUs (Intel Xeon).", "Together these used 28 vCPU-minutes."]}}